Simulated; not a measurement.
{"film": "amorphous In–Ga–Zn oxide (In:Ga:Zn = 1:1:4)", "defect": "one H in an oxygen vacancy", "method": "Plane-wave PAW DFT in VASP 6.6.1, with the potentials In_d, Ga_d_GW, Zn, O and H, at 450 eV, in a periodic amorphous cell of about 72 metal atoms, made self-consistent at the one k-point (¼, ¼, ¼). Each run begins with a rough one in PBEsol, which in a charged cell gives a BRMIX warning, as it starts from neutral atoms. Every run is a single point at a structure that r²SCAN relaxed in our DFT code, in a cell that a learned potential had quenched. A defect's structure is a minimum from a search about one site. It needn't be the lowest there, nor its charge the stable one. The cell has one defect for about 100 O, and a uniform background cancels any charge. Its O are matched to the perfect film's by the least movement, which also names any vacant site, and a distance from the defect is from the nearest of that site and its H. r²SCAN and LAK are meta-GGAs, and HSE06 is a screened hybrid. A shift is a core electron's binding energy, as XPS sees it, less its element's mean in the perfect cell. An initial-state shift has no hole, and is that of the depth of r²SCAN's 1s level, for the metals too. A shift with the hole comes from the cost in total energy of taking an electron from one atom's O 1s, In 3d, Ga 2p or Zn 2p shell and out of the cell, while the valence electrons relax, without spin, and the atoms and the other core electrons are held. That cost less the 1s level's depth is set against its mean over eight O, or two atoms of that metal, drawn at random from the perfect cell, and the difference is added to the initial-state shift. A defect's cell is aligned with the perfect one on the levels of the half of the atoms that lie furthest from the defect. The atoms described are any hydroxyl's O, the nearest metal to any H on metal and, where electrons are trapped, the nearby metal or pair of metals whose spheres gain most s electrons in r²SCAN. Beside an H, those must also match the metals that hold the electrons in our DFT code. If that leaves no O or no metal, the most changed one is added, which is that within 4 Å whose 1s level the defect moves most, up or down. In, Ga and Zn count as bonded to O within 2.65, 2.35 and 2.5 Å, and to H within 2.45, 2.2 and 2.25, and H to O within 1.3.", "film's_making": "The film is modelled by 6 cubic, periodic and stoichiometric cells of 156 atoms, with no surface and no hydrogen of their own. A learned potential cooled each from a melt, at 10 K/ps from 1,900 to 700 K, at no pressure. 2 more of this film's cells were dropped for beginning to crystallise. r²SCAN relaxed the cells to zero pressure, though a cube keeps a shear stress of about 1 GPa, and aged them: it put a vacancy (neutral, and +2) or a proton at each O, or a hydride beside each metal atom, relaxed, undid that and relaxed again, and kept any form that was over 0.04 eV lower with no O–O or metal–metal bond. A wider search can still find lower ones. A sputtered or ALD film isn't made so, and its structure may differ.", "known_errors": "An initial-state shift can have the wrong sign beside a defect: in our first 450 or so defects, r²SCAN's hole added 0.4 to 1.0 eV at a hydroxyl, and took 0.3 to 1.0 eV from a metal with trapped electrons, 0.2 ± 0.1 from a hydride's metal and 0.1 ± 0.2 from an O beside a vacancy. Beside a charged defect that was alone, with no free carriers, the shifts would be roughly 0.2 eV higher for each positive charge and lower for each negative one, which can be 100% of them, and that isn't added. The few drawn atoms leave the zero of the shifts with a hole unsure by about 0.04 eV, or 8% of a shift of 0.5 eV. In five defects' cells, a cutoff of 600 eV or four k-points moved r²SCAN's shifts by at most 0.01 eV, or 2% of their mean size. Between gases, such shifts were within about 5% of those of PySCF with all electrons, though each metal had only two or three gases. No larger cell was tried, and no second code has repeated a film.", "lab_check": "Against hydroxyls' measured O 1s shifts in eight crystalline hydroxides and oxyhydroxides, r²SCAN's were 14% (0.16 eV) off on average, mostly too small, which passes our bar of 25%. LAK's and HSE06's were 12% off. In amorphous InGaZnO₄, ZnGa₂O₄ and ZnAl₂O₄, seven separations of O 1s from a metal's line, less the same in that metal's own oxide, were 92% (0.23 eV) off in r²SCAN, which misses that bar, though the sources themselves scatter by 0.1 to 0.3 eV. The shifts of metal–metal bonds in GaSe and InSe had the right sign and were 33% too small, but are too few for a test. No shift at a vacancy or a hydride was checked.", "series": "XPS shifts: single H atoms in oxygen vacancies in amorphous In–Ga–Zn oxide (In:Ga:Zn = 1:1:4)", "cell": {"name": "cell 3, site 128", "atoms_with_no_defect": "In12 Ga12 Zn48 O84", "side_Å": 12.46, "film's_density_g/cm³": 5.7}, "charge": "+1", "hydrogen_is": "H on metal", "metals_about_the_vacant_site_in_the_perfect_film": "InZn3", "atoms_within_4_Å_of_the_defect_or_described_below,_by_their_numbers_in_this_cell,_xyz_in_Å": "the vacant site: -0.12 -0.09 0.31; H 155: 0.00 0.00 0.00; Zn 39: 0.73 -1.35 -0.86; Zn 44: -1.41 0.87 -0.77; Zn 62: 0.48 1.43 1.20; In 0: -0.11 -1.49 2.25; O 102: -1.60 1.90 0.91; O 97: 1.58 -1.96 0.84; O 107: 0.58 0.34 2.96; O 118: 1.54 2.35 -0.33; O 75: -2.67 -0.51 -1.09; O 110: -2.17 -0.48 2.43; O 76: -0.51 -2.65 -1.56; O 131: 1.49 -0.89 -2.60; O 104: -0.89 1.91 -2.33; O 94: -1.29 -2.90 1.41; O 125: 2.92 0.54 1.48; Zn 32: -3.12 -1.52 0.76; Ga 23: -2.20 1.40 2.61; Ga 19: -2.21 -1.99 -2.15; Zn 57: 3.50 -1.20 0.85; O 101: 0.25 3.30 2.08; Zn 51: 2.46 -0.35 3.19; In 11: 0.62 3.36 -1.97; O 141: -1.41 -0.96 -3.61", "atoms": [{"line": "O 1s of atom 102", "is": "the most changed O within 4 Å", "neighbours_(and_how_many_O_each_metal_has)": "Ga at 1.87 Å (4 O), Zn at 1.98 Å (3 O), Zn at 2.01 Å (5 O), Zn at 2.15 Å (4 O)", "from_the_defect_Å": 2.55, "in_the_perfect_film": "Ga at 1.84 Å (4 O), Zn at 1.92 Å (5 O), Zn at 1.95 Å (4 O)", "moved_from_there_Å": 0.5, "initial-state_shift_in_r²SCAN_eV": 0.23, "of_which_the_change_from_the_perfect_film_eV": 0.7, "shift_with_the_hole_eV": {"r²SCAN": 0.14, "LAK": 0.13, "HSE06": 0.14}}, {"line": "Zn 2p of atom 39", "is": "the nearest metal to an H on metal", "neighbours": "O at 1.93, 1.95 and 2.00 Å; H at 1.76 Å; nearest metal Zn at 3.08 Å", "from_the_defect_Å": 1.76, "in_the_perfect_film": "O at 1.95, 1.95, 1.96 and 2.04 Å; nearest metal In at 3.10 Å", "moved_from_there_Å": 0.04, "initial-state_shift_in_r²SCAN_eV": 0.58, "of_which_the_change_from_the_perfect_film_eV": 0.84, "shift_with_the_hole_eV": {"r²SCAN": 0.37, "LAK": 0.36, "HSE06": 0.38}}], "other_atoms_within_4_Å": {"columns": "the atom (and its neighbours), its distance from the defect in Å, its initial-state shift in r²SCAN, and the change in that from the perfect film, in eV", "rows": ["Zn 44 (3 O and 1 H, was 4 O) 1.83 0.54 1.06", "Zn 62 (4 O and 1 H, was 5 O) 1.86 0.74 0.75", "In 0 (5 O, was 6 O) 2.39 0.41 0.60", "O 97 (InZn3) 2.58 0.37 0.42", "O 107 (In2Zn2) 2.78 0.51 0.47", "O 118 (In2Zn2) 2.83 -0.03 0.19", "O 75 (GaZn3) 2.93 -0.10 0.29", "O 110 (In2GaZn) 2.98 0.37 0.15", "O 76 (GaZn3) 3.12 -0.17 0.13", "O 131 (InGaZn) 3.12 0.04 0.07", "O 104 (InZn3) 3.14 0.40 0.16", "O 94 (InGaZn2) 3.23 0.08 0.25", "O 125 (GaZn2, was GaZn3) 3.32 -0.10 -0.30", "Zn 32 (6 O) 3.35 0.00 0.01", "Ga 23 (4 O) 3.43 0.26 0.23", "Ga 19 (5 O) 3.67 -0.23 0.09", "Zn 57 (4 O) 3.80 0.19 0.04", "O 101 (InZn3) 3.84 -0.27 -0.07", "Zn 51 (4 O) 3.88 0.18 0.15", "In 11 (5 O) 3.95 0.32 0.05", "O 141 (In2GaZn) 3.99 -0.25 0.03"]}, "initial-state_shifts_in_r²SCAN_of_the_cell's_83_O": {"mean_change_from_the_perfect_film_of_the_13_within_4_Å_eV": 0.19, "greatest_eV": {"here": 0.78, "at_the_same_sites_in_the_perfect_film": 0.78}, "number_over_+0.8_eV": {"here": 0, "at_the_same_sites_in_the_perfect_film": 0}}, "rough_addition_to_the_shifts_beside_the_defect_if_it_were_alone,_with_no_background_or_free_carriers,_as_a_point_charge_in_the_film's_calculated_static_permittivity_eV": 0.22, "mean_seconds_for_one_hole_on_16_vCPUs,_with_the_last_two_starting_from_r²SCAN's_orbitals": {"the start in PBEsol": 218, "r²SCAN": 376, "LAK": 290, "HSE06": 1912}, "run_times": ["r²SCAN ground state, with core levels and field gradients, in VASP, 2 runs (156 atoms): 327 to 456 s each on 16 vCPUs (AMD EPYC, Intel Xeon).", "single points with a core hole in r²SCAN, then LAK, then HSE06, in VASP, 2 runs (156 atoms): 2,472 to 3,121 s each on 16 vCPUs (Intel Xeon).", "LAK ground state, with core levels and field gradients, in VASP (156 atoms): 680 s on 16 vCPUs (AMD EPYC).", "HSE06 ground state, with core levels and field gradients, in VASP (156 atoms): 2,384 s on 16 vCPUs (AMD EPYC)."]}